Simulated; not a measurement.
{"title": "PH₃(g) → PH₂* + H*, at the two atoms of one dimer (bare Si and bare Si) on Si(001)-2×1, with one P atom just under the site", "sort": "dissociative adsorption", "process": "epitaxy on Si from the vapour, or its doping, pretreatment or contamination", "equation": "PH₃(g) → PH₂* + H*", "surface": "Si(001)-2×1, with one P atom just under the site: rows of dimers, eight to a cell. It is clean. The site is the two atoms of one dimer (Si and Si), which are bare. In the equation, * marks a group on the surface.", "molecules": ["phosphine"], "series": [{"series": "dissociative adsorption, as a guest atom changes (reaction: PH₃(g) → PH₂* + H*; crystal: Si; face: (001)-2×1; cover of the other sites: none; at the two atoms of one dimer (bare Si and bare Si))", "what_changes": "a guest atom", "here": "with one P atom just under the site"}, {"series": "dissociative adsorption, as the reaction changes (crystal: Si; face: (001)-2×1; cover of the other sites: none; a guest atom: with one P atom just under the site; at the two atoms of one dimer (bare Si and bare Si))", "what_changes": "the reaction", "here": "PH₃(g) → PH₂* + H*"}], "method": {"slab": "The slab has 7 atomic layers, and was built at the bulk's r²SCAN+rVV10 lattice constants. Its lowest two layers are held, as is the underside's ending of H. The top's reconstruction and cover were chosen, and weren't tested against others. For this record DFT relaxed all but the 64 held atoms of the slab's 144 (Si₁₁₁PH₃₂), in a periodic cell of 15.37 by 15.37 Å at 90° (2.36 nm²) that is 25 Å high.", "dft": "Plane-wave PAW DFT in our DFT code, with a cutoff of 510 eV (around which the plane waves fade out), the single k-point (0.25, 0.25), Gaussian smearing of 0.02 eV and a dipole correction. Each gas is one molecule in a box, at the same cutoff. Structures were converged on r²SCAN+rVV10's own forces, to 0.03 eV/Å unless a doubt says otherwise, by our optimiser, in which a learned potential only chooses the next point. Each energy is then a single point with a search for lower electronic states, magnetic ones included. The values in HSE06-D3(BJ), rev-vdW-DF2 and RPBE are such single points on r²SCAN+rVV10's structures, and not those methods' own minima or saddles. RPBE has no dispersion term, so can put a state that dispersion binds, as it does a large adsorbed molecule, far too high.", "search": "Paths were searched with the potential PET-MAD (PET-MAD-S 1.6, learned from r²SCAN without spin), with D3(BJ) added. From 2 choices of reacting atoms it relaxed 222 poses with the bonds half made, tried to climb from 32 of them to saddles, and drove the bonds from 20 other starts, and found 48 paths, repeats included. Some of those tries were on this slab with its other bare atoms of group IV capped by H, since the potential can let them catch the fragments. A saddle from there was only a first guess on the bare slab. 3 of the lowest paths were then tried in DFT. The record gives one that runs downhill from the gas if there is one, and otherwise the lowest, preferring those without side reactions. Each saddle has a negative curvature in DFT, and was followed down on both sides. A lower path, or another reaction altogether, may exist. Any barrier between the gas and the path's start wasn't searched for in DFT.", "zero_point_terms": "They are harmonic, from the vibrations of 10 atoms at and around the reacting bonds, with all the others held. Each is for r²SCAN+rVV10's own states, and needn't suit a method whose value is between others. "}, "known_errors": ["This sort of step missed our check against measurements. Against 3 measured activation energies of hydrides' and HCl's sticking on Si(001) and Ge(001), with zero-point terms added and the lowest of our mechanisms for each, r²SCAN+rVV10 was off by 0.33 eV on average (98% of their mean size), and too low in each. On the same structures the error was 0.26 eV (77%) in HSE06-D3(BJ), 0.21 eV (62%) in rev-vdW-DF2, 0.19 eV (57%) in RPBE. An apparent activation energy of sticking is only a rough measure of the saddle's energy from the gas.", "In 94 random steps of this kind, a second search with two to four times the tries found a path more than 0.1 eV lower, or one with no barrier, in 6, where barriers averaged 1.0 eV. Six slower ones hadn't ended, and neither search can find a mechanism that wasn't among its routes.", "On our structures, mostly of non-metals, VASP's single points repeated 133 of r²SCAN+rVV10's barriers to 0.008 eV on average (1% of their mean size), and 159 reaction energies to 0.012 eV (1%). A finer k-mesh moved such values by under 0.01 eV on average (under 1%), and by 0.17 eV at most.", "Energies are electronic ones, extrapolated to no smearing, with no zero-point, thermal or entropy terms and no spin–orbit coupling. They hold for this slab and coverage, and the slab's size wasn't varied for this case."], "doubts": ["Some of these results are doubtful; see the notes after them."], "reacting_bonds": {"site_and_mechanism": "PH₂ goes to a surface Si atom and H to the other", "bonds_to_form": ["P145–Si11", "H146–Si12"], "bonds_to_break": ["P145–H146"]}, "outcome": "One saddle was found on the path.", "values": [{"quantity": "barrier", "definition": "The energy of the saddle less that of the adsorbed complex. The path itself starts 0.05 eV above the latter, and no barrier between those two was calculated.", "eV": {"r²SCAN+rVV10": 0.68, "HSE06-D3(BJ)": 0.71, "rev-vdW-DF2": 0.7, "RPBE": 0.7}, "agreement": "The slab's 3 methods with dispersion span 0.03 eV, or 4% of r²SCAN+rVV10's value.", "zero_point_term_to_add_eV": {"r²SCAN+rVV10": -0.08}}, {"quantity": "saddle's energy from the gas", "definition": "The energy of the saddle less that of the reactants apart. It's negative where the saddle lies below the gas's level.", "eV": {"r²SCAN+rVV10": -0.61, "HSE06-D3(BJ)": -0.71, "rev-vdW-DF2": -0.42, "RPBE": 0.0}, "agreement": "The slab's 3 methods with dispersion agree on the sign, and span 0.29 eV, or 48% of r²SCAN+rVV10's value.", "zero_point_term_to_add_eV": {"r²SCAN+rVV10": 0.01}}, {"quantity": "reverse barrier", "definition": "The energy of the saddle less that of the path's end.", "eV": {"r²SCAN+rVV10": 1.84, "HSE06-D3(BJ)": 1.83, "rev-vdW-DF2": 1.74, "RPBE": 1.74}, "agreement": "The slab's 3 methods with dispersion span 0.10 eV, or 5% of r²SCAN+rVV10's value.", "zero_point_term_to_add_eV": {"r²SCAN+rVV10": -0.05}}, {"quantity": "adsorption energy", "definition": "The energy of the adsorbed complex less that of the reactants apart. It's negative where the gas binds, before it reacts. Only places near the reacting sites were searched.", "eV": {"r²SCAN+rVV10": -1.29, "HSE06-D3(BJ)": -1.42, "rev-vdW-DF2": -1.12, "RPBE": -0.7}, "agreement": "The slab's 3 methods with dispersion agree on the sign, and span 0.30 eV, or 23% of r²SCAN+rVV10's value. RPBE, without dispersion, has the same sign as r²SCAN+rVV10.", "zero_point_term_to_add_eV": {"r²SCAN+rVV10": 0.09}}, {"quantity": "reaction energy", "definition": "The energy of the path's end less that of the reactants apart. It's negative where the step releases energy. The product is the minimum in which this path ends, and may not be the lowest.", "eV": {"r²SCAN+rVV10": -2.45, "HSE06-D3(BJ)": -2.54, "rev-vdW-DF2": -2.16, "RPBE": -1.74}, "agreement": "The slab's 3 methods with dispersion agree on the sign, and span 0.38 eV, or 16% of r²SCAN+rVV10's value. RPBE, without dispersion, has the same sign as r²SCAN+rVV10.", "zero_point_term_to_add_eV": {"r²SCAN+rVV10": 0.06}}], "rate_constants": {"about": "log₁₀ of rates in s⁻¹ over one saddle at one site, by harmonic transition-state theory. Each takes its method's energies, and r²SCAN+rVV10's quantum vibrations of the atoms that the zero-point terms cover, with those under 50 cm⁻¹ raised to that. The spread is that of the methods with dispersion. It isn't the whole error, since tunnelling, other paths, anharmonic motion and the other atoms' entropy are left out. None is given where a barrier is too low for the theory, or from a molecule that the method binds by under 3kT. They haven't been checked against measurements, and aren't rates of growth or etching.", "tables": [{"of": "From the gas over the saddle. It's for a free site and an ideal gas at 1 Torr, and holds while adsorbed molecules mostly desorb again. None is given where they would mostly fill the site.", "rates": [{"celsius": 400, "log10_per_second": {"r²SCAN+rVV10": null, "HSE06-D3(BJ)": null, "rev-vdW-DF2": 4.7, "RPBE": 1.6}}, {"celsius": 600, "log10_per_second": {"r²SCAN+rVV10": null, "HSE06-D3(BJ)": null, "rev-vdW-DF2": 4.2, "RPBE": 1.7}}, {"celsius": 800, "log10_per_second": {"r²SCAN+rVV10": 4.7, "HSE06-D3(BJ)": null, "rev-vdW-DF2": 3.8, "RPBE": 1.9}}, {"celsius": 1000, "log10_per_second": {"r²SCAN+rVV10": 4.4, "HSE06-D3(BJ)": null, "rev-vdW-DF2": 3.6, "RPBE": 2.0}}]}, {"of": "From the adsorbed complex over the saddle. The molecule can desorb instead, so this doesn't rank gases by how readily they react. ", "rates": [{"celsius": 400, "log10_per_second": {"r²SCAN+rVV10": 7.5, "HSE06-D3(BJ)": 7.3, "rev-vdW-DF2": 7.4, "RPBE": 7.4}, "spread_in_decades": 0.2}, {"celsius": 600, "log10_per_second": {"r²SCAN+rVV10": 8.6, "HSE06-D3(BJ)": 8.4, "rev-vdW-DF2": 8.4, "RPBE": 8.5}, "spread_in_decades": 0.2}, {"celsius": 800, "log10_per_second": {"r²SCAN+rVV10": 9.2, "HSE06-D3(BJ)": 9.1, "rev-vdW-DF2": 9.1, "RPBE": 9.1}, "spread_in_decades": 0.1}, {"celsius": 1000, "log10_per_second": {"r²SCAN+rVV10": 9.7, "HSE06-D3(BJ)": 9.6, "rev-vdW-DF2": 9.6, "RPBE": 9.6}, "spread_in_decades": 0.1}]}, {"of": "Backwards from the path's end over the saddle.", "rates": [{"celsius": 400, "log10_per_second": {"r²SCAN+rVV10": -0.7, "HSE06-D3(BJ)": -0.7, "rev-vdW-DF2": 0.0, "RPBE": 0.0}, "spread_in_decades": 0.7}, {"celsius": 600, "log10_per_second": {"r²SCAN+rVV10": 2.4, "HSE06-D3(BJ)": 2.4, "rev-vdW-DF2": 2.9, "RPBE": 2.9}, "spread_in_decades": 0.5}, {"celsius": 800, "log10_per_second": {"r²SCAN+rVV10": 4.3, "HSE06-D3(BJ)": 4.3, "rev-vdW-DF2": 4.8, "RPBE": 4.8}, "spread_in_decades": 0.5}, {"celsius": 1000, "log10_per_second": {"r²SCAN+rVV10": 5.6, "HSE06-D3(BJ)": 5.7, "rev-vdW-DF2": 6.0, "RPBE": 6.0}, "spread_in_decades": 0.4}]}]}, "notes": ["HSE06-D3(BJ)'s values are less sure, since the program warned of the surface before the step, the saddle, the path's end and the adsorbed complex (dispersion reference change, gap may close)."], "states": {"about": "All of these are r²SCAN+rVV10's, unless a key names another method. An atom's number is its place in the cell, and a bonded neighbour is any atom within about 1.3 times the sum of the covalent radii, which at a saddle can be a mere contact. Energies count from the surface before the step, with any arriving gas far away. An imaginary wavenumber is from DFT's curvature along a direction that the optimiser's model gave, so its size is a lower limit. Stiff vibrations are the harmonic ones above 1300 cm⁻¹, of the atoms around the reacting bonds alone. Bader's charges are left out where their basins were doubtful, and on a slab with covalent bonds between like atoms, where their signs can mislead. Löwdin's are on another scale, and are too positive by the electrons that their orbitals miss, as their mean shows. Atoms' moments are Hirshfeld's. A slab's gap and edges are those of the whole thin slab at its k-points, surface states and underside included, so they aren't the material's own. Those points omit Γ, so they can overstate even the slab's gap, and serve only to compare states. Where a molecule has no bound empty level, its LUMO is a state of its box. The dipole is the whole cell's, and is positive where its positive end is on top.", "in_order": [{"state": "the surface before the step", "is": "a minimum", "bonded_neighbours_Å": {"Si11": "P23 2.28, Si27 2.31, Si12 2.33", "Si12": "Si11 2.33, Si24 2.39, Si28 2.40"}, "loewdin_charges_e": {"Si11": 0.25, "Si12": -0.12, "mean of all atoms": 0.04}, "moments_muB": {"cell": 1.0, "Si8": 0.21, "Si11": 0.15, "Si16": 0.11, "Si3": 0.11}, "gap_eV": {"r²SCAN+rVV10": 0.25, "HSE06-D3(BJ)": 0.4}, "band_edges_from_the_vacuum_eV": {"r²SCAN+rVV10": {"highest_filled": -5.0, "lowest_empty": -4.76}, "HSE06-D3(BJ)": {"highest_filled": -4.96, "lowest_empty": -4.56}}, "dipole_e_Å": -0.38}, {"state": "the arriving gas", "is": "a molecule of PH₃", "lengths_Å": {"P145–H146": 1.42}, "stiff_vibrations_per_cm": [2395, 2403, 2405], "bonded_neighbours_Å": {"P145": "H146 1.42, H147 1.42, H148 1.42", "H146": "P145 1.42"}, "loewdin_charges_e": {"P145": 0.06, "H146": 0.04, "mean of all atoms": 0.05}, "homo_lumo_gap_eV": {"r²SCAN+rVV10": 6.77, "HSE06-D3(BJ)": 6.92}}, {"state": "the adsorbed complex", "is": "a minimum off the path, the lowest that was found with the gas whole, which may lie at another site", "energy_eV": -1.29, "lengths_Å": {"P145–H146": 1.41, "P145–Si9": 2.29, "P145–Si21": 3.65}, "stiff_vibrations_per_cm": [2398, 2459, 2472], "bonded_neighbours_Å": {"Si9": "P145 2.29, Si21 2.36, Si25 2.37, Si10 2.43", "Si21": "Si37 2.35, Si9 2.36, Si5 2.39, Si40 2.39", "P145": "H147 1.41, H148 1.41, H146 1.41, Si9 2.29", "H146": "P145 1.41"}, "loewdin_charges_e": {"Si9": 0.1, "Si21": 0.04, "P145": 0.47, "H146": 0.07, "mean of all atoms": 0.04}, "moments_muB": {"cell": 1.0, "Si8": 0.21, "Si11": 0.17, "Si16": 0.11, "Si3": 0.11}, "gap_eV": {"r²SCAN+rVV10": 0.36, "HSE06-D3(BJ)": 0.52}, "dipole_e_Å": 0.15, "other_bonds_since_the_reactants": "Si9–P145 formed"}, {"state": "the path's start", "is": "a minimum", "energy_eV": -1.24, "lengths_Å": {"P145–Si11": 2.31, "H146–Si12": 3.92, "P145–H146": 1.4}}, {"state": "the saddle", "is": "a saddle", "energy_eV": -0.61, "lengths_Å": {"P145–Si11": 2.28, "H146–Si12": 2.08, "P145–H146": 1.56}, "angles_deg": {"H146–P145–Si11": 88, "P145–H146–Si12": 114}, "imaginary_wavenumber_per_cm": 890, "stiff_vibrations_per_cm": [1549, 2292, 2439], "bonded_neighbours_Å": {"Si11": "P145 2.28, P23 2.29, Si27 2.35, Si12 2.40", "Si12": "Si24 2.37, Si28 2.38, Si11 2.40", "P145": "H148 1.41, H147 1.43, H146 1.56, Si11 2.28", "H146": "P145 1.56"}, "loewdin_charges_e": {"Si11": 0.18, "Si12": -0.14, "P145": 0.29, "H146": 0.07, "mean of all atoms": 0.04}, "moments_muB": {"cell": 1.0, "Si8": 0.54}, "gap_eV": {"r²SCAN+rVV10": 0.33, "HSE06-D3(BJ)": 0.62}, "dipole_e_Å": 0.0}, {"state": "the path's end", "is": "a minimum", "energy_eV": -2.45, "lengths_Å": {"P145–Si11": 2.27, "H146–Si12": 1.49, "P145–H146": 3.79}, "stiff_vibrations_per_cm": [2166, 2326, 2347], "bonded_neighbours_Å": {"Si11": "P145 2.27, P23 2.32, Si27 2.37, Si12 2.41", "Si12": "H146 1.49, Si24 2.36, Si28 2.36, Si11 2.41", "P145": "H148 1.43, H147 1.43, Si11 2.27", "H146": "Si12 1.49"}, "loewdin_charges_e": {"Si11": 0.23, "Si12": 0.16, "P145": 0.01, "H146": -0.04, "mean of all atoms": 0.04}, "moments_muB": {"cell": 1.0, "Si8": 0.54}, "gap_eV": {"r²SCAN+rVV10": 0.34, "HSE06-D3(BJ)": 0.63}, "dipole_e_Å": -0.33}]}, "structures": {"about": "Positions in Å of the reacting groups and the atoms that hold them, with the vacuum along +z. The slab is periodic in its plane, so two bonded atoms may be printed a cell apart. The minima and saddles are r²SCAN+rVV10's.", "the path's start": "Si11 8.56 7.64 14.67; Si12 10.88 7.66 15.29; P23 7.86 5.71 13.62; Si24 11.40 5.84 13.81; Si27 7.80 9.69 13.75; Si28 11.40 9.48 13.80; P145 7.46 7.39 16.69; H146 7.97 6.48 17.63; H147 6.08 7.09 16.65; H148 7.48 8.61 17.39", "the saddle": "Si11 8.44 7.63 14.70; Si12 10.80 7.66 15.12; P23 7.84 5.69 13.63; Si24 11.40 5.79 13.79; Si27 7.78 9.70 13.78; Si28 11.43 9.53 13.79; P145 8.37 7.16 16.93; H146 9.92 6.98 16.87; H147 7.23 6.62 17.60; H148 8.41 8.45 17.50", "the path's end": "Si11 8.32 7.64 14.89; Si12 10.73 7.66 14.96; P23 7.85 5.73 13.67; Si24 11.41 5.74 13.77; Si27 7.79 9.66 13.76; Si28 11.41 9.57 13.75; P145 7.47 7.28 16.96; H146 11.20 7.67 16.38; H147 6.12 7.29 16.49; H148 7.47 8.68 17.23"}, "notes_on_the_results": {"doubts": ["In the adsorbed complex the molecule is bonded to Si9, outside the named site. So a value that counts from or to that complex isn't this site's own."]}, "run_times": ["relaxations with the learned potential PET-MAD and D3(BJ) (144 atoms): 38 s on 8 vCPUs (Intel Xeon).", "r²SCAN+rVV10 relaxation in our DFT code, with the learned potential PET-MAD choosing the steps, 8 runs (144 to 148 atoms): 213 to 1,340 s each on 16 vCPUs (AMD EPYC, Intel Xeon).", "r²SCAN+rVV10 single point in our DFT code, with a search for lower electronic states, 11 runs (144 to 148 atoms): 193 to 539 s each on 16 vCPUs (AMD EPYC).", "search for the step's paths with the learned potential PET-MAD and D3(BJ), 2 runs (148 to 162 atoms): 2,652 to 4,662 s each on 16 vCPUs (AMD EPYC, Intel Xeon).", "r²SCAN+rVV10 relaxation of a molecule in our DFT code, with the learned potential PET-MAD choosing the steps, 2 runs (4 atoms): 12 to 22 s each on 8 vCPUs (AMD EPYC).", "r²SCAN+rVV10 single point of a molecule in our DFT code, with a search for lower electronic states (4 atoms): 16 s on 8 vCPUs (AMD EPYC).", "r²SCAN+rVV10 search for saddles and their ends in our DFT code, with the learned potential PET-MAD choosing the steps (148 atoms): 2,231 s on 16 vCPUs (AMD EPYC).", "rev-vdW-DF2 single point of a molecule in our DFT code, with a search for lower electronic states (4 atoms): 9 s on 8 vCPUs (AMD EPYC).", "RPBE single point of a molecule in our DFT code, with a search for lower electronic states (4 atoms): 6 s on 8 vCPUs (AMD EPYC).", "HSE06-D3(BJ) single point of a molecule in our DFT code, with a search for lower electronic states (4 atoms): 10 s on 8 vCPUs (AMD EPYC).", "rev-vdW-DF2 single point in our DFT code, with a search for lower electronic states (144 atoms): 344 s on 16 vCPUs (Intel Xeon).", "RPBE single point in our DFT code, with a search for lower electronic states (144 atoms): 163 s on 16 vCPUs (AMD EPYC).", "HSE06-D3(BJ) single point in our DFT code, with a search for lower electronic states (144 atoms): 21 s on one H200.", "rev-vdW-DF2 single points on 3 structures in our DFT code, with a search for lower electronic states (148 atoms): 483 s on 16 vCPUs (AMD EPYC).", "RPBE single points on 3 structures in our DFT code, with a search for lower electronic states (148 atoms): 293 s on 16 vCPUs (AMD EPYC).", "HSE06-D3(BJ) single points on 3 structures in our DFT code, with a search for lower electronic states (148 atoms): 67 s on one H200.", "r²SCAN+rVV10 force constants by finite differences in our DFT code, 4 runs (144 to 148 atoms): 833 to 1,508 s each on 16 vCPUs (AMD EPYC).", "r²SCAN+rVV10 force constants by finite differences in our DFT code (4 atoms): 36 s on 8 vCPUs (AMD EPYC)."]}